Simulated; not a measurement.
{"formula": "PbLa3I3", "space_group": "I4_132", "property": "Bader charges", "method": {"name": "r²SCAN+rVV10, with Bader's analysis of the density", "program": "our DFT code", "known_error": "In our tests on over 100 crystals, our DFT code's and VASP's mean charges of an element differed by 0.01 e in the median, and by about 0.3 e at most, in perchlorates, where our DFT code's match a calculation with all the electrons."}, "notes": ["A Bader charge is not an oxidation state: in a salt it's usually smaller, and in an alloy it also counts how the atoms share the space.", "Our own script averages the atoms' charges, and gives any maximum of the density on a bond between two like atoms of a non-metal or metalloid to those atoms.", "Electrons between the atoms, as in an electride, count as an atom's unless the density has a maximum there.", "The values leave out spin–orbit coupling."], "values": {"mean_charges_e": {"Pb": -1.97, "La": 1.46, "I": -0.81}, "mean_basin_volumes_Å3": {"Pb": 45.3, "La": 26.1, "I": 48.5}}, "structure": {"cell": {"a": 12.936}, "sites": [["Pb", "8a", 0.125, 0.125, 0.125], ["La", "24g", 0.125, 0.1184, 0.3684], ["I", "24h", 0.125, 0.3832, 0.8668]], "relaxed_in": "r²SCAN+rVV10", "starting_structure": "a measured one from the Crystallography Open Database"}, "ground_state": {"method": "r²SCAN+rVV10", "program": "our DFT code", "energy_above_hull_meV_per_atom": 0, "magnetic_order": "none"}, "run_times": {"this_property": ["Our DFT code, r²SCAN+rVV10 single point with Bader charges (28 atoms, 5×5×5 k-mesh): 45 s on 16 vCPUs (AMD EPYC)."]}}